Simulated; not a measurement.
{"material": "P6₃/mmc Ta₃AlC₂(0001) on P6₃/mmc Ti₂AlN(0001)", "family": "joints between two conductors", "design": {"substrate": "Ti2AlN", "film": "Ta3AlC2", "fit": 1}, "method": "One abrupt interface between two stoichiometric slabs in vacuum, at 0 K, with the film strained to the substrate. Indices are on the axes of each space group's standard setting. Each crystal was relaxed beforehand in r²SCAN+rVV10 in VASP. The learned potential PET-MAD ranked its faces and endings, and with D3 chose the arrangement, and but for magnetic metals and some other magnets set the film's thinning and inner displacements and each slab's far face, which DFT holds as they are. r²SCAN+rVV10 in our DFT code (PAW, 480 eV, dipole correction) relaxed up to 6 Å on each side of the interface, and the same atoms of each slab alone, for up to three pairs of endings. The values are those of the pair with the highest work of separation less the cost of its two cuts, which is the potential's less what the bare slabs gain in DFT.", "check_against_measurements": {"summary": "The works were compared with published values for 30 pairs. The 6 pairs of solid elements, whose values rest on estimated surface energies, were 0.27 J/m² off (root mean square), but the 24 of a metal on a carbide, nitride or boride, mostly measured as liquid drops and then raised by 28% (the median by which the solid metals' calculated surface energies exceed their liquids' measured surface tensions), were 1.3 J/m² too high on average, and their differences hardly beat predicting none (1.15 against 1.26 J/m²). The work functions of 41 faces, nearly all of elements, were 0.31 eV off, and 0.11 eV too low on average. Works between other compounds, and the distance, are unchecked. About a fifth of the library was added after this comparison: most of its magnets, ordered alloys and semimetals, every crystal of over 24 atoms, and those with Pr, Nd or a noble gas.", "properties": {"work of separation": {"bar": "missed, with an error in a change of 1.18 J/m², against a bar of 0.45 and 1.44 for predicting no change", "least_change_taken_as_resolved": "1.45 J/m²"}, "contact potential": {"bar": "missed, with an error in a change of 0.41 eV, against a bar of 0.30 and 0.82 for predicting no change", "least_change_taken_as_resolved": "0.45 eV"}}}, "warnings": ["Nothing tests how far the two crystals would react in time, or whether this interface could be grown. Other faces, endings or oxygen contents can give very different values."], "substrate": {"formula": "Ti2AlN", "space_group": "P6_3/mmc", "lattice_lengths_A": [2.975, 2.975, 13.605], "face": "(0001)", "cells_in_the_ending": 1, "outer_planes_before_relaxing": "Ti, N at 1.2 Å, Ti at 2.3 Å", "on_the_relaxed_bare_face": "each element's outermost atom lies at a depth of 0.0 Å for Ti, 1.1 Å for N and 4.5 Å for Al", "bare_work_function_eV": 4.87}, "film": {"formula": "Ta3AlC2", "space_group": "P6_3/mmc", "lattice_lengths_A": [3.081, 3.081, 19.154], "face": "(0001)", "cells_in_the_ending": 1, "outer_planes_before_relaxing": "Ta, C at 1.3 Å, Ta at 2.6 Å", "on_the_relaxed_bare_face": "each element's outermost atom lies at a depth of 0.0 Å for Ta, 1.3 Å for C and 7.5 Å for Al", "note": "The lattice lengths are the unstrained crystal's, and the bare levels the strained film's.", "bare_work_function_eV": 5.13}, "fit": "1 cell of Ta₃AlC₂(0001) on 1 of Ti₂AlN(0001), with [1-210] along [11-20], in 7.7 Å² and 20 atoms; the film is strained by −3.5% and −3.5% in the plane and +2.6% along its normal", "values": {"work_of_separation_J_per_m2": 6.08, "shortest_distance_across_A": 2.97, "contact_potential_eV": 0.26}, "standard_errors": {}, "definitions": {"work_of_separation_J_per_m2": "The energy to part the interface into two relaxed slabs, with the film still strained.", "shortest_distance_across_A": "The shortest distance between an atom of the substrate and one of the film.", "contact_potential_eV": "The film's work function less the substrate's, on the bare faces that join."}, "search": ["the learned potential PET-MAD, with D3's dispersion, relaxed 64 placings of 4 pairs of endings, and has a work of separation of 7.00 J/m² for this one", "Ti₂AlN ends, before relaxing and in one cell of its face, in Ti, N at 1.2 Å, Ti at 2.3 Å", "Ta₃AlC₂ ends, before relaxing and in one cell of its face, in Ta, C at 1.3 Å, Ta at 2.6 Å"], "other_endings": ["in the same DFT with Ti₂AlN ending in Al, Ti at 2.2 Å, which ranks 0.60 J/m² behind: contact potential +1.09 eV and work of separation 5.50 J/m², with a bare work function of 4.04 eV for Ti₂AlN and Ta–Al nearest across (its joined cell's furthest atom, of Ta, moved 0.04 Å)", "in the same DFT with Ta₃AlC₂ ending in Al, Ta at 2.2 Å, which ranks 0.66 J/m² behind: contact potential −0.74 eV and work of separation 5.40 J/m², with a bare work function of 4.14 eV for Ta₃AlC₂ and Al–Ti nearest across (its joined cell's furthest atom, of Ta, moved 0.03 Å)"], "bonding": "shortest distance across 2.97 Å (Ta–Ti, the film's atom first); contacts within 1.17 times their covalent radii and 0.7 Å of both atoms' shortest: Ta–Ti 39.1 per nm² at 2.97–2.98 Å", "structure": {"cell_A": [[2.975, 0.0, 0.0], [-1.488, 2.577, 0.0], [0.0, 0.0, 44.8]], "symbols": "Al Ti N Ti Al Ti N Ti Al Ta C Ta C Ta Al Ta C Ta C Ta", "substrate_atoms": 8, "positions_from_the_learned_potential_A": [[0.0, 1.71, 6.88], [1.49, 0.86, 9.11], [2.97, 0.0, 10.28], [-0.0, 1.72, 11.44], [1.49, 0.86, 13.64], [0.0, 1.72, 15.85], [2.97, 0.0, 17.0], [1.49, 0.86, 18.18], [1.5, 0.86, 37.92], [0.0, 1.72, 35.69], [0.0, 0.01, 34.39], [1.49, 0.87, 33.05], [0.0, 1.73, 31.72], [0.0, 0.01, 30.4], [1.49, 0.87, 28.14], [0.0, 0.01, 25.88], [0.01, 1.72, 24.57], [1.49, 0.86, 23.24], [0.0, 0.01, 21.89], [0.0, 1.72, 20.6]], "relaxed_positions_A": [[0.0, 1.71, 6.88], [1.49, 0.86, 9.11], [2.97, 0.0, 10.28], [-0.0, 1.72, 11.44], [1.49, 0.86, 13.64], [0.01, 1.71, 15.86], [2.98, -0.0, 17.03], [1.5, 0.85, 18.19], [1.49, 0.86, 37.94], [-0.0, 1.72, 35.71], [-0.0, 0.01, 34.41], [1.48, 0.87, 33.07], [-0.0, 1.73, 31.74], [-0.0, 0.01, 30.42], [1.48, 0.87, 28.16], [-0.0, 0.01, 25.9], [-0.0, 1.72, 24.6], [1.49, 0.86, 23.25], [-0.0, 0.01, 21.92], [-0.0, 1.72, 20.62]], "largest_force_eV_per_A": 0.05}, "run_times": ["structure search with the learned potential PET-MAD and D3 (20 atoms): 83 s on 16 vCPUs (AMD EPYC).", "r²SCAN+rVV10 relaxation of a slab in our DFT code, 7 runs (8 to 20 atoms): 14 to 44 s each on 16 vCPUs (AMD EPYC).", "r²SCAN+rVV10 single point of a slab in our DFT code, 7 runs (8 to 20 atoms): 8 to 65 s each on 16 vCPUs (AMD EPYC, Intel Xeon)."]}